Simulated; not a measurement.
{"formula": "Mn3SnN", "space_group": "Pm-3m", "property": "magnetic moments under pressure", "method": {"name": "r²SCAN, from cells of slightly less and more volume with the shape and atoms relaxed, at 0 K", "program": "dft", "known_error": "In our tests of r²SCAN on three strongly magnetic metals, the net moment's fall with pressure was within 12% of the measured one in two of them, but three times too small in YFe₂, and in 29 crystals whose d ln m/d ln V was 1 or more, another meta-GGA found no magnetic order in half, and typically differed by a factor of two in the rest."}, "notes": ["r²SCAN can give V, Cr or Mn moments that are too large, or that the real metal lacks, and may then make it far too soft. In one test, on ten metals in which a third or more of the atoms were of those elements and had at least 1 μB, three bulk moduli were 24 to 43% below the measured ones, and the rest within 18%.", "The values leave out spin–orbit coupling.", "The remaining notes are on the crystal's structure and ground state.", "A non-collinear magnetic order, of which none was calculated, may be lower.", "r²SCAN can give a metal moments that are too large, or that the real one lacks, and can choose the wrong order.", "r²SCAN's large moments on Mn made several metals' volumes over 5% too large in our tests."], "caution": "The crystal's structure or ground state is in some doubt; see the notes after the results.", "values": {"log_moment_slope_with_log_volume": 0.96, "hydrostatic_bulk_modulus_GPa": 89.0}, "structure": {"cell": {"a": 4.087}, "sites": [["Mn", "3c", 0, 0.5, 0.5], ["Sn", "1a", 0, 0, 0], ["N", "1b", 0.5, 0.5, 0.5]], "relaxed_in": "r²SCAN", "starting_structure": "a measured one from the Crystallography Open Database"}, "ground_state": {"method": "r²SCAN", "program": "dft", "energy_above_hull_meV_per_atom": 0, "magnetic_order": "antiferromagnetic", "kind_of_order_is_decided_in_this_method": false}, "notes_on_the_results": {"notes": ["With 2% less and more volume (steps of 0.02 in ln V), and the shape and atoms relaxed, in the same magnetic order, the pressure changes by +1.85 and −1.70 GPa, which is a bulk modulus of 89.0 GPa.", "The integral of the spin density's size, which is 2.25 μB per atom, changes by −1.95% when squeezed and by +1.87% when stretched, so d ln m/d ln V is 0.96.", "The remaining notes are on the crystal's structure and ground state.", "The magnetic order is undecided, since the lowest states are too close to rank with confidence.", "In its magnetic order, a distortion strains the crystal by up to 2.7%, which is averaged out in the structure that is given."]}, "run_times": {"this_property": ["r²SCAN relaxation in a fixed cell, 5 runs (10 atoms, 9×9×9 k-mesh, spin-polarised, 1 step): 17 to 44 s each on 16 vCPUs (AMD EPYC), summing to 2.0 min."]}}